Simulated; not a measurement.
{"formula": "CoNi2", "space_group": "Immm", "property": "optical response and colour of a metal", "method": {"name": "r²SCAN", "program": "dft", "known_error": "In our tests on 21 metals, its reflectance near 633 nm missed the measured one by 4 percentage points in the median, but by 19 to 28 in copper, TiN and AuAl₂, and in an earlier test by 38 in VN."}, "notes": ["The spectrum is that of independent particles, without local fields or spin–orbit coupling. The free electrons' damping isn't calculated, but taken as 0.1 eV. The transitions between bands are smeared by 0.1 eV, and their lifetimes, which would smooth peaks and dips, are left out.", "A reflectance is a flat surface's at normal incidence, and the colour is that of its mirror reflection in daylight. They and ε are means over polarisations. The film is free-standing and has that mean ε, and the sunlight is AM1.5G. The sphere is far smaller than the wavelength, and a value for a range is a mean over photon energy.", "These are the figures of the magnetic order that is given, and can change much with that order. The plasma energy and colour can be far off if the moments are false.", "The lowest plasmon is taken as the first energy at which ε₁ rises through zero with an ε₂ under 2, or under 5 if that zero is sharp. The strongest peak of energy loss can lie far higher. Over 8 eV ε₁ often grazes zero, so the plasmon can be many eV wide, and another zero could have counted. Its energy hasn't been tested against measurement.", "The remaining notes are on the crystal's structure and ground state.", "r²SCAN puts the magnetic metals Cr, Fe and Co too low in energy beside many of their compounds, so one that has been made can seem unstable, most of all where that element is among its competing phases.", "r²SCAN can give a metal moments that are too large, or that the real one lacks, and can choose the wrong order."], "structure": {"cell": {"a": 2.444, "b": 3.525, "c": 7.354}, "sites": [["Co", "2a", 0, 0, 0], ["Ni", "4i", 0, 0, 0.334]], "relaxed_in": "r²SCAN", "starting_structure": "a calculated one from the Alexandria database"}, "values": {"unscreened_plasma_energy_of_free_electrons_eV": 6.84, "least_unscreened_plasma_energy_over_polarisations_eV": 6.42, "polarisation_of_plasmon_and_onset": "along a", "lowest_plasmon_eV": 11.8, "interband_onset_eV": null, "reflectance_percent": {"450 nm": 67, "550 nm": 64, "633 nm": 66, "650 nm": 66}, "permittivity_at_633_nm": {"ε1": -11, "ε2": 24}, "interband_ε2": {"0.5 eV": 73, "0.75 eV": 63, "1 eV": 42, "1.25 eV": 35, "1.5 eV": 26, "2 eV": 23, "3 eV": 13, "5 eV": 3.9}, "plasmonic_quality_−ε1/ε2_at_633_nm": 0.45, "colour_CIELAB": {"L*": 84, "a*": 2, "b*": -2, "C*": 2}, "sunlight_absorbed_by_an_opaque_piece_percent": 28, "daylight_through_a_10_nm_film_percent": 18, "width_of_hyperbolic_range_eV": 0.0, "absorption_of_a_small_sphere_in_water_um2_per_um3": {"400 to 700 nm": 12, "700 to 1350 nm": 3.4}, "mean_interband_ε2_from_800_to_2500_nm": 47}, "ground_state": {"method": "r²SCAN", "program": "dft", "energy_above_hull_meV_per_atom": 6, "magnetic_order": "ferromagnetic"}, "notes_on_the_results": {"notes": ["The free electrons' plasma energy is 6.84 eV (7.5 along a, 6.6 along b and 6.4 along c). The plasmon is given for light polarised along a, where the crystal conducts best. That polarisation's ε₁ first rises through zero at 5.97 eV, but with an ε₂ of 4.1 that is too damped to count as a plasmon. With such a loss a zero counts only if its width is under a fifth of its energy, and this one's width is 1.77 eV. The lowest zero that is sharp, or has little loss, is the plasmon at 11.80 eV.", "Up to 8 eV, the mean ε₂ of the transitions between bands has a local peak of 6.6 at 6.6 eV. For light polarised along a, the ε₂ of the transitions between bands is already over 1 at 0.3 eV, the lowest energy that is looked at, so no onset is given. A clear window, in which it stays under 1 just above the plasmon, is looked for only where the plasmon lies under 5 eV.", "At 633 nm, depending on the polarisation, it reflects 66% along a, 67% along b and 65% along c, a contrast of 3 points by the unrounded values.", "The absorption of a small sphere of it in water has no strong, clear peak between 0.5 and 5 eV, but rises to 130 μm² per μm³ by 5 eV. The sphere's plasmon needs ε₁ near −3.5 and a small ε₂.", "From 6.33 eV to 6.45 eV, ε₁ is negative for one polarisation and positive for another. But to count as hyperbolic it has to be larger in size than ε₂ in both, and no such range is 0.05 eV wide. Within that stretch it comes nearest at 6.37 eV, where ε is −0.28 + 6.5i along a, 0.26 + 5.7i along b and 0.07 + 6.3i along c."]}, "run_times": {"this_property": ["r²SCAN single point with independent-particle optics (3 atoms, 6,561 k-points, 27 empty bands, spin-polarised): 18 min on 4 vCPUs (AMD EPYC)."]}}